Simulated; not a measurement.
{"formula": "Hg3ZrTe2Br6", "space_group": "C2/m", "property": "electric field gradients and quadrupole couplings", "method": {"name": "r²SCAN+rVV10", "program": "dft", "known_error": "These runs use's own PAW data, which differ from the ground state's."}, "notes": ["The gradients are for atoms at rest. Vzz is the tensor's principal value of largest size. A coupling is the size of eQVzz/h, for the isotope's tabulated quadrupole moment Q (Stone, IAEA, INDC(NDS)-0833, 2021). A site's number counts its element's sites in the structure's order.", "Spin–orbit coupling is left out, which can move the gradients at and beside Hg and Te. In our tests it moved some heavy elements' by next to nothing, and Bi's in Bi₂Se₃ by over half.", "The remaining notes are on the crystal's structure and ground state.", "The gap of a halide in r²SCAN+rVV10 is typically 25 to 35% too narrow, by our tests."], "caution": "Some of these results are doubtful; see the notes after them.", "structure": {"cell": {"a": 16.645, "b": 7.826, "c": 6.74, "beta": 117.19}, "sites": [["Hg", "2a", 0, 0, 0], ["Hg", "4e", 0.25, 0.25, 0], ["Zr", "2d", 0, 0.5, 0.5], ["Te", "4i", 0.1836, 0, 0.1627], ["Br", "4i", 0.4073, 0, 0.0608], ["Br", "8j", 0.1035, 0.2576, 0.4716]], "relaxed_in": "r²SCAN+rVV10", "starting_structure": "a calculated one from the Alexandria database"}, "values": {"sites": {"Hg1": {"Vzz_1e21_V_per_m2": -53.4, "asymmetry": 0.15, "Vzz_axis": "towards a neighbouring Te", "isotope": "201Hg", "quadrupole_coupling_size_MHz": 500, "highest_NQR_line_MHz": 251}, "Hg2": {"Vzz_1e21_V_per_m2": -49.9, "asymmetry": 0.22, "Vzz_axis": "towards a neighbouring Te", "isotope": "201Hg", "quadrupole_coupling_size_MHz": 467, "highest_NQR_line_MHz": 235}, "Zr": {"Vzz_1e21_V_per_m2": -1.49, "asymmetry": 0.53, "isotope": "91Zr", "quadrupole_coupling_size_MHz": 6.34, "highest_NQR_line_MHz": 1.81}, "Te": {"Vzz_1e21_V_per_m2": -32.3, "asymmetry": 0.57}, "Br1": {"Vzz_1e21_V_per_m2": 9.33, "asymmetry": 0.21, "isotope": "79Br", "quadrupole_coupling_size_MHz": 69.7, "highest_NQR_line_MHz": 35.1}, "Br2": {"Vzz_1e21_V_per_m2": -11.8, "asymmetry": 0.92, "isotope": "79Br", "quadrupole_coupling_size_MHz": 88.2, "highest_NQR_line_MHz": 50.0}}}, "ground_state": {"method": "r²SCAN+rVV10", "program": "dft", "energy_above_hull_meV_per_atom": 34, "magnetic_order": "none"}, "notes_on_the_results": {"notes": ["We haven't compared a gradient at Hg1 and Hg2 with measurement, so the known error doesn't cover it.", "Where the asymmetry is near 1, Vzz's sign and axis say little."]}, "run_times": {"this_property": ["r²SCAN+rVV10 single point with electric field gradients (12 atoms, 120 k-points): 19 s on 4 vCPUs (Intel Xeon)."]}}